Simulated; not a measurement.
{"formula": "Cu2CdSnTe4", "space_group": "I-42m", "property": "point defect", "of": {"defect": "Sn on Cu's site"}, "method": {"name": "HSE06 supercell at one k-point, with the atoms held where r²SCAN+rVV10 left them after a search in PBEsol, and corrected for its size", "program": "VASP 6.6.1, with our DFT code for the band gap and the permittivities, and pydefect 0.10.1 for the correction", "known_error": "This sort of defect wasn't checked systematically, but donors' levels deeper than 0.1 eV were 0.3 eV from measured ones on average, and anion vacancies' 0.5 eV."}, "notes": ["Only the nearest neighbours are listed, so longer bonds may be left out.", "A shallow level's depth isn't the hybrid's own, since the model takes its mass and permittivity from the study in r²SCAN.", "The remaining notes are on the crystal's structure and ground state.", "r²SCAN+rVV10 puts Cu's and Ag's filled d levels too high, so such a compound's gap is typically 0.6 to 1.1 eV too narrow, and can close.", "With spin–orbit coupling a gap in r²SCAN+rVV10 is usually too narrow, so it needn't be nearer the real one than the gap without."], "caution": "Some of these results are doubtful; see the notes after them.", "values": {"host_band_gap_eV": 0.71, "stable_charges": [1, 0], "further_charges_may_be_stable": true, "transition_levels": [{"charges": "+1/0", "above_valence_band_eV": 0.69, "below_conduction_band_eV": 0.02, "kind": "shallow donor"}]}, "structure": {"cell": {"a": 6.218, "c": 12.299}, "sites": [["Cu", "4d", 0, 0.5, 0.25], ["Cd", "2a", 0, 0, 0], ["Sn", "2b", 0, 0, 0.5], ["Te", "8i", 0.2479, 0.2479, 0.358]], "relaxed_in": "r²SCAN+rVV10", "starting_structure": "a calculated one from the Materials Project"}, "ground_state": {"method": "r²SCAN+rVV10", "program": "our DFT code", "energy_above_hull_meV_per_atom": 12, "magnetic_order": "none"}, "notes_on_the_results": {"notes": ["Charges from +3 to +1 were calculated, in a supercell of 48 atoms whose images lie 11.6 Å apart. There, at one mean-value k-point, away from Γ, VASP relaxed ten defect structures with PBEsol, and then, with r²SCAN+rVV10, the best at each charge that the defect held. A relaxation stops, often at its first step in the second functional, once it is predicted to gain under 4 meV more in the first or 8 meV in the second, and that gain is counted. One that runs out of steps may have up to 50 meV left. The size correction (after Kumagai and Oba) uses a static permittivity of 12.9 to 13.7 by axis, from our DFT code's perturbation theory with r²SCAN. That functional gives this crystal a direct gap of only 0.21 eV, so the permittivity is a rough one, from a coarse k-mesh that avoids the points of high symmetry.", "VASP then ran HSE06 on three of the defect's structures and on the perfect cell, with the atoms held. Those are the states that were stable in r²SCAN or might become so, and the hybrid hasn't tested any other charge. The valence-band top is the perfect cell's highest level, moved by r²SCAN's step from its k-point to the true top, and the gap of 0.7 eV is HSE06's by our DFT code. Spin–orbit coupling is left out, and may narrow that gap by up to a few tenths of an eV.", "As the Fermi level rises through the gap, the defect's charge goes from +1 to 0. (+1/0) is shallow: no supercell had that charge, and a hydrogen-like model with a calculated band mass of 0.21 free-electron masses binds it by roughly 0.016 eV. No negative state was found to be stable in the gap.", "Counting from the valence-band top, the study from r²SCAN+rVV10's energies, in the same gap, has (+2/+1) at 0.03 eV; (+1/0) shallow, about 0.016 eV from the conduction-band bottom by a hydrogen-like model.", "At a charge of +1, it has 3 Te at 2.88 to 2.98 Å, 1 Cu at 2.94 Å, 1 Cd at 3.18 Å and 1 Sn at 3.33 Å, where Cu had 4 Te at 2.57 Å (of which 1 Te is now 4.24 Å away), and lies 1.9 Å off the site.", "No run was made at a charge of 0, so a deeper state there isn't ruled out. No run was made at a negative charge, since the search stops where PBEsol shows no level of the defect's own for more electrons, so such a state isn't ruled out. Not every starting structure settled in the search for a distortion that traps an electron at a charge of +3, so a lower state at a charge of +2 may have been missed."]}, "run_times": {"this_property": ["Our DFT code, r²SCAN single point, 2 runs (8 atoms): 9 s (36 k-points) and 13 s (144 k-points) on 4 vCPUs (AMD EPYC).", "Our DFT code, r²SCAN single point with band energies, 4 runs (8 atoms): from 9 s (5×5×5 k-mesh, bands at 3 k-points) to 23 s (5×5×5 k-mesh, bands at 61 k-points) on 4 vCPUs (AMD EPYC), summing to 54 s.", "Our DFT code, HSE06 single point with band energies, 2 runs (8 atoms, 75 k-points): 79 s (bands at 2 k-points) and 1.8 min (bands at 3 k-points) on 16 vCPUs (AMD EPYC).", "Our DFT code, HSE06 single point (8 atoms, 75 k-points): 40 s on 16 vCPUs (AMD EPYC).", "Our DFT code, r²SCAN DFPT permittivity and Born charges with their ground state (8 atoms, 32 k-points): 8.8 min on 4 vCPUs (AMD EPYC).", "Our DFT code, r²SCAN DFPT Γ-point phonons with their ground state (8 atoms, 32 k-points): 29 min on 4 vCPUs (AMD EPYC).", "pydefect, finite-size charge corrections, 22 runs: 2 to 4 s each on 4 vCPUs (AMD EPYC), summing to 59 s.", "Its runs, timed or not, include those on the perfect crystal, and the semilocal search for the defect's structures."]}}